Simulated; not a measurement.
{"formula": "LiNiCl4", "space_group": "P-1", "property": "magnetic ordering temperature, exchange couplings and magnons", "method": {"name": "r²SCAN+U+rVV10 (U = 2.4 eV on Ni) fit to collinear orders' energies, with a classical Monte Carlo", "program": "The DFT code and UppASD 6.0.2", "known_error": "On oxides and fluorides with a U it was mostly too low, and came within a quarter of the measured ordering temperature for 7 of 9 in our first test but only 1 of 11 in a second, where it gave 0.1 to 2 times the measured one, and it was far too high for a ferromagnetic iodide."}, "notes": ["The couplings are from the energies of collinear orders, with the relaxed crystal held. 26 runs were made, in cells of up to 24 atoms. The k-meshes have 45 to 100 points.", "The magnons are from linear spin-wave theory without anisotropy.", "The Curie–Weiss temperature is much rougher than an ordering temperature, and can have the wrong sign where couplings compete.", "A coupling's neighbours are the number of such pairs that an atom of its first site has, on average.", "With the same couplings, quantum spins S would have mean-field and Curie–Weiss temperatures (S + 1)/S times as large as these classical ones.", "With a U the couplings and magnons may still be too strong. Classical spins order too low, which can hide that in the temperature.", "The remaining notes are on the crystal's structure and ground state.", "In our tests on five chlorides and bromides, the gap in r²SCAN with a U was up to 1.5 eV too narrow.", "r²SCAN+U+rVV10 can choose the wrong magnetic order, or give one to a crystal that really has none."], "caution": "Some of these results are doubtful; see the notes after them.", "values": {"neel_temperature_K": 29, "mean_field_temperature_K": 37, "curie_weiss_temperature_K": -4.0, "model_keeps_the_order": true, "magnon_bandwidth_meV": 24, "fastest_magnon_speed_km_per_s": 8.6, "slowest_magnon_speed_km_per_s": 5.1, "mean_spins_with_what_they_induce_μB": {"Ni": 1.0}, "chief_couplings": [{"pair": "Ni–Ni", "distance_Å": 3.5, "neighbours": 2, "spins": "opposed", "J_meV": -2.18}, {"pair": "Ni–Ni", "distance_Å": 5.88, "neighbours": 2, "spins": "opposed", "J_meV": -0.37}, {"pair": "Ni–Ni", "distance_Å": 6.04, "neighbours": 2, "spins": "opposed", "J_meV": -0.12}, {"pair": "Ni–Ni", "distance_Å": 6.93, "neighbours": 2, "spins": "parallel", "J_meV": 0.45}, {"pair": "Ni–Ni", "distance_Å": 7.03, "neighbours": 2, "spins": "parallel", "J_meV": 0.63}, {"pair": "Ni–Ni", "distance_Å": 7.43, "neighbours": 2, "spins": "parallel", "J_meV": 0.43}, {"pair": "Ni–Ni", "distance_Å": 7.45, "neighbours": 2, "spins": "parallel", "J_meV": 0.65}]}, "structure": {"cell": {"a": 3.497, "b": 6.041, "c": 5.877, "alpha": 102.83, "beta": 102.25, "gamma": 90.99}, "sites": [["Li", "1a", 0, 0, 0], ["Ni", "1e", 0.5, 0.5, 0], ["Cl", "2i", 0.1288, 0.3939, 0.2358], ["Cl", "2i", 0.4086, 0.1488, 0.766]], "relaxed_in": "r²SCAN+U+rVV10 (U = 2.4 eV on Ni)", "starting_structure": "a calculated one from the Alexandria database"}, "ground_state": {"method": "r²SCAN+U+rVV10", "program": "dft", "energy_above_hull_meV_per_atom": 102, "magnetic_order": "antiferromagnetic"}, "notes_on_the_results": {"notes": ["They are fitted to E = −Σ J e·e over pairs of unit vectors, so a positive J favours parallel spins. There are 9 couplings, out to 7.4 Å, which take in those of longer bonds. Of the couplings, 2 are too small to tell from none, and taken as none. The fit misses the energies by 0.13 meV per spin, where those energies span 8.1 meV per spin. So large a misfit could hide weak couplings that matter, so the results are rough.", "All of one atom's couplings add up to: Ni +9.64 meV. In such a sum each counts as positive where it favours this order. In the model, parallel spins lie 5.3 meV per spin above this order, with the structure held.", "In the model this order is stable against every small turn, so no spiral, canting or other order lies lower."]}, "run_times": {"this_property": ["r²SCAN+U+rVV10 single point, 26 runs (spin-polarised): from 5 s (12 atoms, 96 k-points) to 36 s (24 atoms, 60 k-points) on 16 vCPUs, summing to 6.6 min.", "UppASD, classical Heisenberg Monte Carlo temperature scan with the model's ground state and spin waves (2 spins and 14 couplings per cell, supercells of some thousands of spins): 15 s on 16 vCPUs (Intel Xeon).", "Together these used 1.8 vCPU-hours."]}}